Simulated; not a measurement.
{"formula": "Cu2Te2O5Br2", "space_group": "P-4", "property": "band gap and magnetic moments under pressure", "method": {"name": "r²SCAN, from cells of slightly less and more volume with the shape and atoms relaxed, at 0 K", "program": "dft", "known_error": "In our tests of r²SCAN on nine mostly stiff crystals without moments, the gap's dE/d ln V was on average 1.0 eV from the measured one and its dE/dP 7 meV per GPa, though a soft crystal's error per GPa can be many times that, and those tests say nothing of a magnet's slopes."}, "notes": ["The slopes leave out spin–orbit coupling, which can change them.", "The remaining notes are on the crystal's structure and ground state.", "r²SCAN can choose the wrong magnetic order, or give one to a crystal that really has none."], "caution": "Some of these results are doubtful; see the notes after them.", "structure": {"cell": {"a": 7.913, "c": 6.365}, "sites": [["Cu", "4h", 0.0329, 0.2205, 0.1522], ["Te", "4h", 0.1352, 0.3181, 0.6345], ["Br", "4h", 0.2613, 0.4145, 0.1806], ["O", "2g", 0, 0.5, 0.7517], ["O", "4h", 0.0334, 0.7456, 0.441], ["O", "4h", 0.065, 0.1688, 0.8557]], "relaxed_in": "r²SCAN", "starting_structure": "a measured one from the Crystallography Open Database"}, "values": {"gap_slope_with_pressure_meV_per_GPa": -13.4, "gap_slope_with_log_volume_eV": 0.38, "least_direct_gap_slope_with_log_volume_eV": 0.08, "log_moment_slope_with_log_volume": 0.11, "hydrostatic_bulk_modulus_GPa": 28.3}, "ground_state": {"method": "r²SCAN", "program": "dft", "energy_above_hull_meV_per_atom": 0, "band_gap_eV": 1.26, "band_gap_with_spin_orbit_eV": 1.24, "magnetic_order": "antiferromagnetic"}, "notes_on_the_results": {"notes": ["With 2% less and more volume (steps of 0.02 in ln V), and the shape and atoms relaxed, in the same magnetic order, the pressure changes by +0.61 and −0.52 GPa, which is a bulk modulus of 28.3 GPa. Each 1% of volume changes a by 0.48% and c by 0.04%.", "The r²SCAN gap changes by −7 meV when squeezed and by +8 meV when stretched, so dE/d ln V is 0.38 eV and dE/dP is −13.4 meV per GPa.", "The least direct gap changes by −1 meV when squeezed and by +2 meV when stretched, so its dE/d ln V is 0.08 eV and its dE/dP is −3.0 meV per GPa.", "The integral of the spin density's size, which is 0.19 μB per atom, changes by −0.23% when squeezed and by +0.20% when stretched, so d ln m/d ln V is 0.11.", "A slope of under 1 eV in the volume is within the method's error, so even its sign is unsure.", "The remaining notes are on the crystal's structure and ground state.", "Without a U, the gap in r²SCAN of a compound with moments on an open d shell can be several times too narrow."]}, "run_times": {"this_property": ["r²SCAN relaxation in a fixed cell, 7 runs (44 atoms, 75 k-points, spin-polarised): from 2.9 min (3 steps) to 7.0 min (6 steps) on 16 vCPUs (AMD EPYC), summing to 39 min.", "r²SCAN single point with band energies, 3 runs (44 atoms, 75 k-points, bands at 24 k-points, spin-polarised): 89 to 94 s each on 16 vCPUs (AMD EPYC), summing to 4.5 min.", "Together these used 12 vCPU-hours."]}}